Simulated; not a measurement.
{"formula": "La4PdPt3", "space_group": "Pmm2", "property": "relaxed structure and formation energy", "method": {"name": "r²SCAN", "program": "our DFT code", "known_error": "On alloys and other crystals with few anions or none in our tests, it missed measured formation enthalpies by 0.05 eV per atom and volumes by 1.5% on average. Its competing phases and elements may have used one too. Put on one zero, their energies agreed within 0.13 meV per atom in nine of ten, but about one magnetic run in fifty ended in another state."}, "notes": ["A learned potential took the relaxation's first steps, and DFT finished it. No distortion of lower symmetry was looked for, except any that an order of spins or orbitals brings, so the crystal may be unstable against one.", "The values with spin–orbit coupling rest on a further run, with no atom moved. All the others leave it out. In our tests on six compounds, our DFT code and VASP differed by 0.01 eV per atom on average in the coupling's effect on the formation energy.", "The hull is built from a list of measured and predicted phases of these elements, in the same method. Most of those were relaxed by a learned potential and then loosely by DFT, which in a few left the potential's cell as it was.", "In our tests the cohesive energies of 22 transition metals missed by 0.4 eV per atom on average, and a compound carries its elements' errors in proportion.", "The states at the Fermi level are averaged over about 0.1 eV.", "A label such as La1 counts that element's sites, in the structure's order.", "The formation energy is relative to double hcp La, fcc Pd (ferromagnetic in r²SCAN, unlike the real metal; the moments lower that metal by about 10 meV per Pd atom) and fcc Pt.", "Our list of phases has no other structure of this formula, so none was compared."], "values": {"formation_energy_eV_per_atom": -1.17, "energy_above_hull_meV_per_atom": 0, "cohesive_energy_eV_per_atom": 5.78, "band_gap_eV": 0.0, "states_at_fermi_level_per_eV_per_atom": 0.73, "unenhanced_sommerfeld_coefficient_mJ_per_K2_per_mol_of_atoms": 1.71, "density_g_per_cm3": 10.21, "volume_Å3_per_atom": 25.36, "magnetic_order": "none", "formation_energy_with_spin_orbit_eV_per_atom": -1.142, "band_gap_with_spin_orbit_eV": 0.0, "states_at_fermi_level_with_spin_orbit_per_eV_per_atom": 0.71, "dimensions_of_bonding": 3, "is_polar": true, "nearest_neighbours_Å": {"La–Pt": 3.02, "Pd–Pt": 3.02}, "neighbours": {"La1": "6 Pt (4 at 3.06 and 2 at 3.21 Å), 1 Pd at 3.12 Å and 8 La (2 at 3.76, 2 at 3.98 and 4 at 3.99 Å)", "La2": "7 Pt (4 at 3.06, 1 at 3.08 and 2 at 3.25 Å) and 8 La (2 at 3.76, 4 at 3.95 and 2 at 3.98 Å)", "La3": "5 Pt (1 at 3.02 and 4 at 3.07 Å), 2 Pd at 3.22 Å and 8 La (2 at 3.80, 4 at 3.95 and 2 at 3.98 Å)", "La4": "3 Pt (1 at 3.04 and 2 at 3.20 Å), 4 Pd at 3.07 Å and 8 La (2 at 3.80, 2 at 3.98 and 4 at 3.99 Å)", "Pd": "2 Pt at 3.02 Å and 7 La (4 at 3.07, 1 at 3.12 and 2 at 3.22 Å)", "Pt1": "2 Pd at 3.02 Å and 7 La (4 at 3.07, 1 at 3.08 and 2 at 3.20 Å)", "Pt2 and Pt3": "7 La at 3.02 to 3.25 Å and 2 Pt at 3.08 Å"}, "shortest_distances_of_other_pairs_Å": {"Pd–Pd": 3.98}, "lowest_mixture_of_other_formulas": [{"formula": "LaPt", "space_group": "Cmcm", "share_of_atoms": 0.5, "formation_energy_eV_per_atom": -1.273, "structure_is_from": "the Materials Project"}, {"formula": "La2PdPt", "space_group": "P2_1/m", "share_of_atoms": 0.5, "formation_energy_eV_per_atom": -1.068, "structure_is_from": "Alexandria"}], "energy_above_that_mixture_meV_per_atom": 0}, "structure": {"cell": {"a": 3.984, "b": 4.557, "c": 11.175}, "sites": [["La", "1a", 0, 0, 0], ["La", "1b", 0, 0.5, 0.2681], ["La", "1c", 0.5, 0, 0.4951], ["La", "1d", 0.5, 0.5, 0.767], ["Pd", "1a", 0, 0, 0.721], ["Pt", "1b", 0, 0.5, 0.5434], ["Pt", "1c", 0.5, 0, 0.2248], ["Pt", "1d", 0.5, 0.5, 0.0389]], "relaxed_in": "r²SCAN", "before_relaxation": {"source": "a calculated one from the Alexandria database", "space_group": "Pmm2", "cell": {"a": 3.984, "b": 4.587, "c": 11.181}, "sites": [["La", "1a", 0, 0, 0], ["La", "1b", 0, 0.5, 0.2683], ["La", "1c", 0.5, 0, 0.4949], ["La", "1d", 0.5, 0.5, 0.7672], ["Pd", "1a", 0, 0, 0.721], ["Pt", "1b", 0, 0.5, 0.5433], ["Pt", "1c", 0.5, 0, 0.2245], ["Pt", "1d", 0.5, 0.5, 0.0393]]}}, "notes_on_the_results": {"notes": ["The relaxed crystal is itself among the listed phases, one from Alexandria.", "No lower state came from starting with parallel or opposed spins."]}, "run_times": {"relaxation_and_ground_state": ["The learned potential PET-MAD, first guess at the structure, which DFT may not use (8 atoms): 15 s on 4 vCPUs (Intel Xeon).", "Our DFT code, r²SCAN single point, 13 runs (8 atoms): from 20 s (168 k-points, light settings) to 47 s (168 k-points, spin-polarised, light settings) on 4 vCPUs (AMD EPYC), summing to 7.8 min.", "Our DFT code, r²SCAN relaxation, 2 runs (8 atoms, 5 steps): 18 s (192 k-points) and 30 s (432 k-points) on 16 vCPUs (AMD EPYC).", "Our DFT code, r²SCAN single point with band energies (8 atoms, 240 k-points, bands at 225 k-points): 23 s on 16 vCPUs (AMD EPYC).", "Our DFT code, r²SCAN single point with density of states (8 atoms, 120 k-points, 960-point k-mesh for the density of states): 15 s on 16 vCPUs (AMD EPYC).", "Our DFT code, r²SCAN+SOC single point with density of states (8 atoms, 120 k-points, 960-point k-mesh for the density of states): 71 s on 16 vCPUs (AMD EPYC).", "Together these used 74 vCPU-minutes."]}}